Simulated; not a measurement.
{"formula": "Zr6CoSb2", "space_group": "P-62m", "property": "plasma frequency and Fermi velocity", "method": {"name": "r²SCAN", "program": "The DFT code and BoltzTraP2 26.3.1", "known_error": "In our tests on 28 metals, its plasma frequencies missed the measured ones by 13% in the median and were mostly too high, most of all in the magnets Fe and FeSn, at 1.7 and 2.6 times the measured."}, "notes": ["BoltzTraP2 interpolated the bands from 120 irreducible k-points. The sums over the Fermi surface are at 300 K, without spin–orbit coupling. The plasma frequency is Drude's, unscreened. All electrons are taken to have one mean free path λ, which isn't calculated. Correlations that make electrons heavier are left out."], "values": {"plasma_frequency_eV": 3.21, "rms_fermi_velocity_1e5_m_per_s": 3.62, "resistivity_times_mean_free_path_1e-16_ohm_m2": 17.6, "lowest_plasma_frequency_eV": 1.83, "highest_plasma_frequency_eV": 4.92, "resistivity_times_mean_free_path_along_best_axis_1e-16_ohm_m2": 7.68, "resistivity_times_mean_free_path_along_worst_axis_1e-16_ohm_m2": 49.2}, "structure": {"cell": {"a": 7.805, "c": 3.623}, "sites": [["Zr", "3f", 0.4025, 0, 0], ["Zr", "3g", 0.7609, 0, 0.5], ["Co", "1a", 0, 0, 0], ["Sb", "2d", "1/3", "2/3", 0.5]], "relaxed_in": "r²SCAN", "starting_structure": "a calculated one from the Materials Project"}, "ground_state": {"method": "r²SCAN", "program": "dft", "energy_above_hull_meV_per_atom": 0, "magnetic_order": "none"}, "notes_on_the_results": {"notes": ["The plasma frequency is 1.83 eV in the ab plane and 4.92 along c, with a root mean square of 3.21. On their own k-mesh, these sums have 0.64 states per eV and atom at the Fermi level.", "The resistivity times λ is 49.2 × 10⁻¹⁶ Ω m² in the ab plane and 7.68 along c, with a harmonic mean of 17.6."]}, "run_times": {"this_property": ["r²SCAN single point with band energies (9 atoms, 275 k-points, bands at 49 k-points): 23 s on 4 vCPUs (AMD EPYC).", "r²SCAN single point with band energies, 2 runs (9 atoms, 275 k-points): 13 s (bands at 120 k-points) and 21 s (bands at 320 k-points) on 16 vCPUs (AMD EPYC).", "BoltzTraP2, band interpolation and Boltzmann transport, 2 runs (9 atoms, 8 bands): 4 s (49 irreducible k-points) and 4 s (120 irreducible k-points) on 4 vCPUs (AMD EPYC).", "Together these used 11 vCPU-minutes."]}}